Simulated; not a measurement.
{"formula": "C2H8N2O3", "space_group": "Pna2_1", "property": "Bader charges", "method": {"name": "r²SCAN+rVV10, with Bader's analysis of the density", "program": "our DFT code", "known_error": "In our tests on over 100 crystals, our DFT code's and VASP's mean charges of an element differed by 0.01 e in the median, and by about 0.3 e at most, in perchlorates, where our DFT code's match a calculation with all the electrons."}, "notes": ["Sites are numbered by element in the order of the structure's list, and are given only where an element's atoms differ by 0.05 e or more.", "A Bader charge is not an oxidation state: in a salt it's usually smaller, and in an alloy it also counts how the atoms share the space.", "Our own script averages the atoms' charges, and gives any maximum of the density on a bond between two like atoms of a non-metal or metalloid to those atoms.", "The remaining notes are on the crystal's structure and ground state.", "In a crystal of molecules, the gap in r²SCAN+rVV10 was typically 35 to 45% narrower than by G₀W₀ in our tests."], "values": {"mean_charges_e": {"C": 0.27, "H": 0.18, "O": -0.58, "N": -0.12}, "charges_of_unlike_sites_e": {"H1": 0.07, "H2": 0.08, "H3": 0.51, "H4": 0.07, "H5": 0.08, "H6": 0.5, "H7": 0.08, "H8": 0.07, "N1": 0.87, "N2": -1.12}, "mean_basin_volumes_Å3": {"C": 9.5, "H": 5.2, "O": 16.0, "N": 8.1}}, "structure": {"cell": {"a": 9.846, "b": 9.481, "c": 5.444}, "sites": [["C", "4a", 0.1827, 0.0572, 0], ["C", "4a", 0.2035, 0.925, 0.3889], ["H", "4a", 0.0951, -0.0042, 0.9418], ["H", "4a", 0.1222, 0.8511, 0.3464], ["H", "4a", 0.1405, 0.5201, 0.6942], ["H", "4a", 0.151, 0.148, 0.1079], ["H", "4a", 0.163, 0.0195, 0.4747], ["H", "4a", 0.2031, 0.3774, 0.5618], ["H", "4a", 0.2209, 0.3767, 1.0078], ["H", "4a", 0.2411, 0.0919, 0.8416], ["O", "4a", 0.0187, 0.3994, 0.2869], ["O", "4a", 0.0493, 0.235, 0.5598], ["O", "4a", 0.1523, 0.7265, 0.9104], ["N", "4a", 0.0285, 0.6982, 0.9201], ["N", "4a", 0.2303, 0.4671, 0.6558]], "relaxed_in": "r²SCAN+rVV10", "starting_structure": "a measured one from the Crystallography Open Database"}, "ground_state": {"method": "r²SCAN+rVV10", "program": "our DFT code", "energy_above_hull_meV_per_atom": 397, "magnetic_order": "none"}, "notes_on_the_results": {"notes": ["The remaining notes are on the crystal's structure and ground state.", "Its volume ends 9% smaller than in the measured structure from which it began. The calculation leaves out thermal and zero-point expansion."]}, "run_times": {"this_property": ["Our DFT code, r²SCAN+rVV10 single point with Bader charges (60 atoms, 90 k-points): 39 s on 16 vCPUs (Intel Xeon)."]}}